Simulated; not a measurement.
{"formula": "Mn3Ga", "space_group": "P4mm", "property": "relaxed structure and formation energy", "method": {"name": "r²SCAN", "program": "dft", "known_error": "On magnetic metals in our tests, it missed measured formation enthalpies by 0.08 eV per atom and volumes by 2% on average. Its competing phases and elements may have used any of our builds. Put on one zero, their energies agreed within 0.13 meV per atom in nine of ten, but about one magnetic run in fifty ended in another state."}, "notes": ["A learned potential took the relaxation's first steps, and DFT finished it. No distortion of lower symmetry was looked for, except any that an order of spins or orbitals brings, so the crystal may be unstable against one.", "The hull is built from a list of measured and predicted phases of these elements, in the same method. Most of those were relaxed by a learned potential and then loosely by DFT, which in a few left the potential's cell as it was.", "In our tests the cohesive energies of 22 transition metals missed by 0.4 eV per atom on average, and a compound carries its elements' errors in proportion.", "The states at the Fermi level are averaged over about 0.1 eV.", "A label such as Mn1 counts that element's sites, in the structure's order.", "The formation energy is relative to antiferromagnetic δ-Mn (lower in r²SCAN than its usual form) and α-Ga.", "r²SCAN can give a metal moments that are too large, or that the real one lacks, and can choose the wrong order.", "r²SCAN's large moments on Mn made several metals' volumes over 5% too large in our tests."], "caution": "Some of these results are doubtful; see the notes after them.", "structure": {"cell": {"a": 3.852, "c": 3.842}, "sites": [["Mn", "1a", 0, 0, 0], ["Mn", "2c", 0.5, 0, 0.4814], ["Ga", "1b", 0.5, 0.5, 0.9648]], "relaxed_in": "r²SCAN", "before_relaxation": {"source": "a calculated one from the Alexandria database", "space_group": "Pmm2", "cell": {"a": 2.639, "b": 4.265, "c": 4.47}, "sites": [["Mn", "1a", 0, 0, 0], ["Mn", "1b", 0, 0.5, 0.3466], ["Mn", "1c", 0.5, 0, 0.5028], ["Ga", "1d", 0.5, 0.5, 0.8526]]}}, "values": {"formation_energy_eV_per_atom": -0.125, "energy_above_hull_meV_per_atom": 47, "cohesive_energy_eV_per_atom": 3.26, "band_gap_eV": 0.0, "states_at_fermi_level_per_eV_per_atom": 0.73, "unenhanced_sommerfeld_coefficient_mJ_per_K2_per_mol_of_atoms": 1.73, "density_g_per_cm3": 6.83, "volume_Å3_per_atom": 14.25, "magnetic_order": "antiferromagnetic", "kind_of_order_is_decided_in_this_method": false, "net_moment_μB_per_formula_unit": 0.0, "dimensions_of_bonding": 3, "is_polar": true, "nearest_neighbours_Å": {"Mn–Mn": 2.67, "Mn–Ga": 2.68}, "neighbours": {"Mn1": "8 Mn (4 at 2.67 and 4 at 2.77 Å) and 4 Ga at 2.73 Å [cuboctahedron]", "Mn2": "8 Mn (2 at 2.67, 4 at 2.72 and 2 at 2.77 Å) and 4 Ga (2 at 2.68 and 2 at 2.77 Å) [cuboctahedron]", "Ga": "12 Mn (4 at 2.68, 4 at 2.73 and 4 at 2.77 Å) [cuboctahedron]"}, "shortest_distances_of_other_pairs_Å": {"Ga–Ga": 3.84}, "lowest_mixture_of_other_formulas": [{"formula": "Mn2Ga", "space_group": "P3m1", "share_of_atoms": 0.75, "formation_energy_eV_per_atom": -0.176, "structure_is_by_analogy": true}, {"formula": "Mn", "share_of_atoms": 0.25}], "energy_above_that_mixture_meV_per_atom": 7}, "measured": ["Measured on Mn3Ga (tetragonal DO22, I4/mmm): Sommerfeld coefficient 4.75 mJ/(K²·mol of atoms) (polycrystal, fit below 5 K, low-temperature specific heat).", "Measured on Mn3Ga (tetragonal DO22, I4/mmm): band gap 0 eV (a metal, no gap).", "Measured on Mn3Ga (tetragonal, I4/mmm): density 7184 kg/m³ (300 K, from X-ray cell).", "Measured on Mn3Ga (D022, I4/mmm): saturation moment per atom 0.26 μB.", "Measured on Mn3Ga (D0_22, I4/mmm): saturation moment per atom 0.1 μB."], "notes_on_the_results": {"notes": ["The crystal's relaxation moved far from the starting structure.", "The crystal's relaxation began in space group Pmm2 with 4 atoms in the primitive cell, and ended within 0.03 Å of the higher symmetry of space group P4mm.", "The crystal lies 47 meV per atom above another structure of this formula, one from the Materials Project in space group I4/mmm. That structure has a formation energy of −0.172 eV per atom and 13.3 Å³ per atom, and is listed with 4 atoms in its primitive cell. On its own mesh of k-points, that structure's gap is zero in r²SCAN.", "Another structure of this formula, one from the Materials Project in space group P6_3/mmc, lies 28 meV per atom below the crystal.", "The magnetic order is undecided, since the lowest states are too close to rank with confidence."]}, "run_times": {"relaxation_and_ground_state": ["The learned potential PET-OMat, first guess at the structure, which DFT may not use (4 atoms): 9 s on 4 vCPUs (Intel Xeon).", "r²SCAN single point, 32 runs (spin-polarised): from 6 s (4 atoms, 588 k-points, light settings) to 18 s (8 atoms, 810 k-points) on 4 vCPUs, summing to 6.8 min.", "r²SCAN single point, 3 runs (8 atoms, spin-polarised): from 7 s (256 k-points, light settings) to 11 s (756 k-points) on 16 vCPUs (AMD EPYC), summing to 29 s.", "r²SCAN relaxation, 10 runs (spin-polarised): from 9 s (4 atoms, 616 k-points, 4 steps) to 42 s (4 atoms, 3,400 k-points, 6 steps) on 16 vCPUs, summing to 3.1 min.", "r²SCAN relaxation (4 atoms, 640 k-points, spin-polarised, 8 steps): 15 s on 4 vCPUs (AMD EPYC).", "r²SCAN single point with band energies (8 atoms, 810 k-points, bands at 175 k-points, spin-polarised): 17 s on 16 vCPUs (AMD EPYC).", "Together these used 91 vCPU-minutes."]}}